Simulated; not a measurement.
{"formula": "Rb2S", "space_group": "P6_3/mmc", "property": "Bader charges", "method": {"name": "r²SCAN+rVV10, with Bader's analysis of the density", "program": "our DFT code", "known_error": "In our tests on over 100 crystals, our DFT code's and VASP's mean charges of an element differed by 0.01 e in the median, and by about 0.3 e at most, in perchlorates, where our DFT code's match a calculation with all the electrons."}, "notes": ["A Bader charge is not an oxidation state: in a salt it's usually smaller, and in an alloy it also counts how the atoms share the space.", "Our own script averages the atoms' charges, and gives any maximum of the density on a bond between two like atoms of a non-metal or metalloid to those atoms.", "The remaining notes are on the crystal's structure and ground state.", "A real form can lie above another if it is made at high pressure or temperature. DFT can also misrank two forms, as r²SCAN puts rutile above anatase, and hcp Co above bcc.", "The gap in r²SCAN+rVV10 is typically 20 to 30% too narrow, by our tests."], "values": {"mean_charges_e": {"Rb": 0.76, "S": -1.53}, "mean_basin_volumes_Å3": {"Rb": 26.9, "S": 41.2}}, "structure": {"cell": {"a": 5.501, "c": 7.243}, "sites": [["Rb", "2a", 0, 0, 0], ["Rb", "2c", "1/3", "2/3", 0.25], ["S", "2d", "1/3", "2/3", 0.75]], "relaxed_in": "r²SCAN+rVV10", "starting_structure": "a calculated one from the Materials Project"}, "ground_state": {"method": "r²SCAN+rVV10", "program": "our DFT code", "energy_above_hull_meV_per_atom": 29, "magnetic_order": "none"}, "notes_on_the_results": {"notes": ["The remaining notes are on the crystal's structure and ground state.", "The crystal lies 29 meV per atom above another structure of this formula, a measured one (COD 9009068) in space group Fm-3m."]}, "run_times": {"this_property": ["Our DFT code, r²SCAN+rVV10 single point with Bader charges (6 atoms, 245 k-points): 9 s on 4 vCPUs (AMD EPYC)."]}}